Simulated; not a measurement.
{"material": "amorphous SiO₂/largely crystalline HfO₂ with an oxide layer of 75% W and 25% Ce", "family": "dipole layers between amorphous silica and largely crystalline hafnia", "design": {"dopant": "W", "codopant": "Ce", "share": 25}, "added_cations_1e14_per_cm2": {"Ce": 1.81, "W": 5.44}, "method": "Learned potentials made this structure. NEP89 quenched the two films, and PET-MAD relaxed them, and then, with every mass set to 25 u, melted the middle of the stack at 5000 K, held it at 3200 K for 4.5 ps, cooled it to 1400 K in 9 ps and then to 100 K, and relaxed it. r²SCAN at 500 eV (PAW, Γ point, dipole correction) then relaxed it for up to 12 steps, towards 0.12 eV/Å. Atoms tagged 0 stayed where the potentials put them, and those tagged 2 moved as one body. The undoped stacks' and crystalline oxides' values were calculated beforehand in the DFT code, with the same PAW files. A threshold shift is the vacuum step of a blank, which is the same stack with a layer of HfO₂, less this stack's.", "check_against_measurements": "This method missed its check: for six elements, differences between mean shifts were 0.32 V off, where 0.25 was allowed and predicting no change gives 0.44. That supports a large change's direction, and not its size. The other quantities are unchecked. No measured shift was compared for Ce. No measured shift was compared for W.", "limits": "There is no silicon channel, gate metal or fixed charge, and the layer was put at the interface by hand. The potentials have no explicit long-range electrostatics. PET-MAD's energies favour large dipoles more than r²SCAN's do, so it probably exaggerates differences between layers. The slab's free faces can set its gap. The melt's height is fixed by an assumed volume for each oxide, which the added thickness mostly repeats.", "note": "This is one small glass. Its step scatters from glass to glass by 0.6 to 1.2 V, depending on the layer, so only the mean of many is a prediction. A state's shares are as the DFT code divides it among the atoms, and another division would give other shares.", "zero_of_the_shifts": "The blank only adds HfO₂ to HfO₂, which should shift nothing, yet its vacuum step lies 0.26 ± 0.05 V from that of the stack with no layer, for an unknown cause. So the zero of these shifts is unsure by about that much, and those from the blank were mostly more negative than the measured ones.", "threshold_shift_of_all_cells_V": {"mean": -0.38, "standard_error": 0.066, "cells": 123, "mean_from_the_stack_with_no_layer": -0.108}, "r2SCAN": {"vacuum_step_hafnia_less_silica_eV": -0.83, "slab_gap_eV": 0.943, "highest_filled_state_shares": {"Si": 0.0, "O": 0.95, "Hf": 0.05, "W": 0.0, "Ce": 0.0}, "lowest_empty_state_shares": {"Si": 0.0, "O": 0.03, "Hf": 0.0, "W": 0.0, "Ce": 0.97}, "threshold_shift_V": -1.192, "largest_force_left_eV_per_angstrom": 0.424, "dopants": {"Ce": {"effective_coordination_number": 4.2, "oxygen_bond_angstrom": 2.185, "share_of_its_oxygens_on_Si": 0.4, "share_of_its_oxygens_on_Hf": 0.4}, "W": {"effective_coordination_number": 4.93, "oxygen_bond_angstrom": 1.865, "share_of_its_oxygens_on_Si": 0.08, "share_of_its_oxygens_on_Hf": 0.62}}, "Si_O_Si_bridges": 43, "oxygens_on_one_Si": 10, "O_O_bonds": 0}, "structure_from_the_learned_potentials": {"cell_angstrom": [10.5, 10.5, 31.0], "elements": "Si O Si O Si O Si Si O O O Si O Si O O O Si O O O O Si O Si O O O O Si O O O O O O Si Si Si Si Si O O O O O Si O O O O O O O O O Si O O O Si Si O O O Si O Si O O Si Si O O Hf Hf O O Hf O Hf O O O O Hf Hf O Hf O Hf O O Hf O O O O O Hf O Hf O O O O Hf O O O O Hf O O Hf O O Hf Hf O O Hf O Hf Hf O Hf O O O Hf O O O Hf O O O O O O Hf Hf O O O O W Ce O O W W O O O O O O O O O O Ce O O W W W O O O O O", "tags": "010100001111110111111101100110010010111010000111100000100001010011010010121221122121122112221112211121211111221211112211122212121221221222121222111111111111111111111111111111", "positions_angstrom": [[3.743, 9.258, 7.54], [5.67, 3.176, 11.112], [0.996, 9.025, 6.698], [3.96, 1.269, 11.042], [5.669, 6.847, 7.706], [3.729, 0.395, 7.753], [1.188, 6.043, 6.379], [9.689, 3.949, 6.147], [8.49, 9.366, 12.942], [0.306, 0.906, 18.299], [7.314, 3.978, 12.856], [8.695, 1.39, 9.606], [1.383, 7.328, 10.396], [1.493, 4.081, 11.191], [6.398, 7.084, 9.131], [7.934, 6.672, 13.146], [5.373, 5.985, 12.554], [6.953, 5.53, 12.467], [0.378, 4.42, 10.06], [8.966, 0.228, 10.709], [4.732, 8.469, 11.496], [0.902, 2.923, 12.157], [3.985, 4.706, 6.5], [7.169, 1.283, 12.35], [5.59, 8.412, 17.726], [5.349, 4.508, 5.574], [6.988, 3.467, 7.408], [8.356, 2.725, 10.557], [3.675, 5.83, 14.891], [10.188, 5.199, 8.813], [9.614, 4.097, 7.775], [1.791, 9.81, 10.768], [8.946, 6.193, 9.097], [3.477, 3.138, 6.738], [1.557, 5.384, 12.145], [4.702, 2.614, 8.82], [4.55, 7.381, 12.661], [8.827, 7.855, 12.416], [4.298, 2.707, 10.39], [4.295, 1.884, 7.436], [7.138, 2.807, 11.693], [2.595, 9.152, 6.39], [4.532, 5.652, 7.75], [8.241, 4.316, 5.442], [0.747, 9.041, 8.309], [2.747, 7.521, 12.79], [1.366, 6.972, 11.988], [8.314, 7.898, 10.874], [10.437, 7.524, 12.58], [8.18, 1.117, 6.404], [0.695, 7.567, 6.031], [9.844, 1.242, 8.413], [0.072, 10.287, 6.21], [0.232, 5.026, 5.561], [2.974, 3.674, 10.623], [2.716, 5.594, 5.975], [6.854, 4.629, 6.256], [5.634, 1.477, 6.623], [7.288, 1.22, 8.814], [4.877, 8.071, 14.065], [9.772, 1.103, 6.762], [8.53, 0.356, 12.282], [5.046, 8.304, 7.203], [3.22, 8.6, 8.933], [7.298, 5.482, 10.896], [7.715, 6.708, 9.958], [6.85, 6.189, 6.766], [1.727, 8.714, 9.584], [0.929, 5.877, 7.99], [10.278, 2.436, 5.963], [0.581, 1.842, 13.283], [7.044, 1.832, 7.318], [0.754, 2.1, 14.903], [2.985, 3.072, 23.545], [5.383, 10.178, 20.878], [1.736, 6.564, 25.132], [5.84, 4.818, 25.556], [3.121, 9.872, 14.759], [2.152, 9.942, 21.61], [0.59, 4.814, 25.558], [1.737, 3.066, 25.132], [4.228, 1.165, 21.87], [8.235, 3.065, 23.546], [7.004, 1.012, 21.314], [2.108, 2.482, 19.571], [9.648, 8.314, 24.028], [6.987, 3.066, 25.132], [4.462, 3.222, 19.961], [2.941, 3.023, 21.44], [0.592, 8.314, 25.552], [4.399, 8.318, 24.027], [5.514, 10.068, 23.742], [3.788, 6.033, 19.534], [3.312, 7.854, 15.297], [4.528, 3.127, 17.392], [0.592, 1.316, 25.555], [8.234, 6.569, 23.545], [9.45, 1.332, 21.947], [0.721, 9.979, 15.911], [3.716, 1.692, 18.658], [3.033, 4.819, 25.504], [3.149, 7.996, 19.575], [0.262, 6.562, 23.742], [6.754, 7.326, 17.541], [9.432, 5.183, 21.922], [1.632, 4.542, 21.427], [8.585, 9.991, 21.381], [9.37, 8.138, 21.931], [0.264, 3.066, 23.741], [2.983, 10.065, 23.544], [6.263, 4.755, 18.651], [9.649, 4.814, 24.029], [4.295, 4.696, 21.908], [1.512, 7.084, 15.757], [0.309, 1.667, 20.161], [2.973, 10.223, 19.785], [8.284, 1.32, 25.503], [1.735, 10.064, 25.129], [7.793, 6.699, 21.526], [1.683, 7.826, 21.016], [8.685, 0.233, 16.801], [9.649, 1.317, 24.028], [5.841, 1.316, 25.557], [6.985, 6.567, 25.131], [7.971, 2.802, 21.377], [3.034, 8.316, 25.502], [0.524, 6.042, 20.984], [3.033, 1.318, 25.497], [8.757, 6.553, 19.797], [8.281, 4.817, 25.5], [4.399, 4.817, 24.028], [6.886, 4.489, 21.231], [8.284, 8.317, 25.504], [8.233, 10.068, 23.546], [8.175, 6.121, 17.984], [5.513, 3.067, 23.743], [2.984, 6.567, 23.545], [5.842, 8.319, 25.555], [5.398, 0.71, 19.06], [0.26, 10.065, 23.742], [1.758, 0.705, 13.296], [4.401, 1.316, 24.026], [6.987, 10.066, 25.133], [5.513, 6.568, 23.741], [8.111, 10.176, 19.228], [6.932, 8.826, 21.39], [3.242, 3.063, 14.868], [1.891, 0.638, 15.396], [10.397, 9.471, 18.126], [0.742, 5.717, 19.005], [1.614, 1.398, 21.773], [3.818, 4.334, 15.881], [6.548, 3.464, 17.199], [4.197, 7.938, 17.043], [0.1, 10.067, 20.491], [4.002, 8.802, 21.659], [6.158, 9.776, 17.052], [7.331, 2.312, 18.598], [9.387, 3.022, 20.049], [5.935, 6.637, 20.71], [8.045, 4.403, 16.86], [1.669, 8.185, 18.243], [5.722, 4.44, 15.768], [3.414, 10.106, 12.108], [6.636, 1.838, 16.358], [2.58, 4.99, 17.089], [5.155, 5.055, 20.302], [7.304, 0.561, 17.804], [0.881, 6.04, 17.171], [2.778, 1.105, 16.883], [0.03, 4.765, 16.449], [9.625, 1.228, 13.077], [9.73, 7.166, 17.282], [5.128, 8.656, 19.253]]}, "structure_after_r2SCAN": {"cell_angstrom": [10.5, 10.5, 31.0], "elements": "Si O Si O Si O Si Si O O O Si O Si O O O Si O O O O Si O Si O O O O Si O O O O O O Si Si Si Si Si O O O O O Si O O O O O O O O O Si O O O Si Si O O O Si O Si O O Si Si O O Hf Hf O O Hf O Hf O O O O Hf Hf O Hf O Hf O O Hf O O O O O Hf O Hf O O O O Hf O O O O Hf O O Hf O O Hf Hf O O Hf O Hf Hf O Hf O O O Hf O O O Hf O O O O O O Hf Hf O O O O W Ce O O W W O O O O O O O O O O Ce O O W W W O O O O O", "tags": "010100001111110111111101100110010010111010000111100000100001010011010010121221122121122112221112211121211111221211112211122212121221221222121222111111111111111111111111111111", "positions_angstrom": [[3.743, 9.258, 7.54], [5.684, 3.132, 11.136], [0.996, 9.025, 6.698], [3.945, 1.255, 11.014], [5.669, 6.847, 7.706], [3.729, 0.395, 7.753], [1.188, 6.043, 6.379], [9.689, 3.949, 6.147], [8.513, 9.381, 12.938], [0.114, 1.461, 18.658], [7.302, 4.028, 12.862], [8.694, 1.406, 9.607], [1.332, 7.333, 10.358], [1.516, 4.062, 11.162], [6.398, 7.084, 9.131], [7.917, 6.714, 13.156], [5.344, 6.054, 12.686], [6.917, 5.58, 12.502], [0.386, 4.394, 10.041], [8.975, 0.251, 10.708], [4.699, 8.479, 11.505], [1.0, 2.864, 12.112], [3.985, 4.706, 6.5], [7.285, 1.34, 12.43], [5.642, 8.575, 18.147], [5.349, 4.508, 5.574], [6.988, 3.467, 7.408], [8.357, 2.75, 10.55], [3.511, 6.036, 15.14], [10.188, 5.199, 8.813], [9.614, 4.097, 7.775], [1.812, 9.8, 10.79], [8.946, 6.193, 9.097], [3.477, 3.138, 6.738], [1.544, 5.371, 12.106], [4.702, 2.614, 8.82], [4.447, 7.417, 12.7], [8.824, 7.871, 12.414], [4.314, 2.699, 10.391], [4.295, 1.884, 7.436], [7.17, 2.832, 11.721], [2.595, 9.152, 6.39], [4.532, 5.652, 7.75], [8.241, 4.316, 5.442], [0.747, 9.041, 8.309], [2.706, 7.517, 12.697], [1.339, 6.955, 11.942], [8.319, 7.905, 10.87], [10.425, 7.502, 12.561], [8.18, 1.117, 6.404], [0.695, 7.567, 6.031], [9.844, 1.242, 8.413], [0.072, 10.287, 6.21], [0.232, 5.026, 5.561], [3.009, 3.689, 10.599], [2.716, 5.594, 5.975], [6.854, 4.629, 6.256], [5.634, 1.477, 6.623], [7.288, 1.22, 8.814], [4.678, 8.282, 14.036], [9.772, 1.103, 6.762], [8.616, 0.376, 12.299], [5.046, 8.304, 7.203], [3.22, 8.6, 8.933], [7.226, 5.534, 10.922], [7.713, 6.716, 9.962], [6.85, 6.189, 6.766], [1.726, 8.72, 9.585], [0.929, 5.877, 7.99], [10.278, 2.436, 5.963], [0.713, 1.842, 13.309], [7.044, 1.832, 7.318], [0.801, 2.303, 14.88], [2.725, 3.412, 23.94], [5.209, 10.558, 21.21], [1.476, 6.903, 25.527], [5.58, 5.158, 25.95], [3.167, 10.115, 15.293], [1.98, 10.409, 21.968], [0.33, 5.154, 25.953], [1.477, 3.406, 25.526], [3.941, 1.44, 22.24], [7.974, 3.405, 23.941], [6.775, 1.368, 21.71], [1.896, 2.896, 19.981], [9.388, 8.654, 24.422], [6.726, 3.406, 25.527], [4.259, 3.534, 20.431], [2.678, 3.44, 21.842], [0.332, 8.654, 25.947], [4.139, 8.658, 24.422], [5.254, 10.407, 24.137], [3.62, 6.33, 19.955], [3.42, 8.081, 15.607], [4.299, 3.48, 17.797], [0.332, 1.656, 25.95], [7.974, 6.909, 23.94], [9.215, 1.69, 22.326], [0.657, 10.413, 16.188], [3.491, 2.03, 19.083], [2.773, 5.159, 25.899], [3.018, 8.252, 20.132], [0.002, 6.902, 24.137], [6.926, 7.615, 18.208], [9.188, 5.515, 22.364], [1.371, 4.95, 21.861], [8.391, 10.343, 21.727], [9.174, 8.459, 22.29], [0.004, 3.406, 24.136], [2.723, 10.405, 23.939], [5.937, 5.033, 19.096], [9.389, 5.154, 24.424], [4.048, 5.064, 22.331], [1.562, 7.556, 16.145], [0.082, 2.117, 20.571], [2.73, 10.649, 20.11], [8.024, 1.659, 25.898], [1.475, 10.404, 25.524], [7.633, 6.988, 21.887], [1.451, 8.301, 21.478], [8.571, 0.65, 17.15], [9.389, 1.656, 24.423], [5.581, 1.656, 25.952], [6.725, 6.907, 25.526], [7.75, 3.143, 21.784], [2.774, 8.656, 25.897], [0.298, 6.51, 21.507], [2.773, 1.658, 25.892], [8.771, 6.741, 20.225], [8.02, 5.157, 25.895], [4.139, 5.157, 24.423], [6.672, 4.833, 21.664], [8.024, 8.657, 25.899], [7.973, 10.408, 23.941], [8.522, 6.511, 18.3], [5.253, 3.406, 24.138], [2.724, 6.906, 23.94], [5.582, 8.659, 25.949], [5.202, 1.046, 19.395], [0.0, 10.405, 24.137], [1.94, 0.759, 13.475], [4.141, 1.656, 24.421], [6.727, 10.406, 25.528], [5.253, 6.908, 24.135], [8.007, 10.646, 19.614], [6.75, 9.204, 21.667], [3.232, 3.234, 15.235], [1.937, 0.947, 15.671], [10.408, 10.02, 18.489], [0.882, 6.367, 19.556], [1.355, 1.829, 22.188], [3.711, 4.585, 16.204], [6.363, 3.83, 17.728], [4.539, 7.918, 17.156], [-0.073, 10.501, 20.834], [3.818, 9.172, 21.982], [6.16, 9.972, 17.479], [7.144, 2.68, 19.036], [9.164, 3.455, 20.476], [5.746, 6.974, 21.142], [7.817, 4.781, 17.334], [1.836, 8.48, 18.508], [5.556, 4.739, 16.148], [3.428, 10.116, 12.144], [6.389, 2.163, 16.827], [2.418, 5.374, 17.402], [4.978, 5.367, 20.752], [7.155, 0.909, 18.117], [1.077, 6.685, 17.731], [2.597, 1.474, 17.254], [-0.273, 5.648, 17.237], [9.803, 1.141, 13.06], [9.841, 7.968, 17.855], [4.883, 8.938, 19.536]]}, "run_times": ["melt and quench of 2 cells with the learned potential PET-MAD, 64 runs (174 atoms): 2,205 to 5,605 s each on 4 vCPUs (AMD EPYC, Intel Xeon).", "r²SCAN relaxation, 128 runs (174 atoms): 479 to 16,549 s each on 16 vCPUs (AMD EPYC, Intel Xeon).", "HSE06 single point, 4 runs (174 atoms): 662 to 1,140 s each on 16 vCPUs (AMD EPYC, Intel Xeon)."]}